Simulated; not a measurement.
{"formula": "Hf2PdCu3", "space_group": "P4mm", "property": "magnetic ground state among collinear orders", "method": {"name": "r²SCAN", "program": "dft", "known_error": "On metals with no moment on V to Ni or in an f shell in our tests, it told rightly whether a magnet has a net moment or is an antiferromagnet in 4 of 7, gave moments to 7 of 18 that have no magnetic order, and made weak magnets' moments several times too large. Its competing phases and elements may have used any of our builds. Put on one zero, their energies agreed within 0.13 meV per atom in nine of ten, but about one magnetic run in fifty ended in another state."}, "notes": ["The moments are spins alone, and a site's is that within a sphere whose radius is about 0.4 of its atom's shortest bond.", "A label such as Hf1 counts that element's sites, in the structure's order.", "The values with spin–orbit coupling rest on a further run, with no atom moved and the spins started along c. All the others leave it out.", "The polarisation is averaged over about 0.1 eV."], "caution": "Some of these results are doubtful; see the notes after them.", "values": {"magnetic_order": "ferromagnetic", "kind_of_order_is_decided_in_this_method": false, "net_moment_μB_per_formula_unit": 0.2, "magnetisation_T": 0.025, "site_moments_μB": {"Hf1": 0.09}, "spin_polarisation_at_fermi_level_percent": 16, "with_spin_orbit": {"net_spin_moment_μB_per_formula_unit": 0.13}, "without_it_on_the_same_k_points": {"net_spin_moment_μB_per_formula_unit": 0.13}, "list_of_orders": [{"order": "parallel spins", "energy_meV_per_magnetic_atom": -4.6}, {"order": "no moments", "energy_meV_per_magnetic_atom": 0}]}, "structure": {"cell": {"a": 3.338, "c": 8.297}, "sites": [["Hf", "1a", 0, 0, 0], ["Hf", "1b", 0.5, 0.5, 0.4961], ["Pd", "1a", 0, 0, 0.667], ["Cu", "1a", 0, 0, 0.3217], ["Cu", "1b", 0.5, 0.5, 0.1719], ["Cu", "1b", 0.5, 0.5, 0.8353]], "relaxed_in": "r²SCAN", "starting_structure": "a calculated one from the Open Quantum Materials Database"}, "ground_state": {"method": "r²SCAN", "program": "dft", "energy_above_hull_meV_per_atom": 26}, "notes_on_the_results": {"notes": ["By their coarse meshes of k-points, the list's energies can be several meV off.", "The magnetic order is undecided, since a rougher run with opposed spins, which are slight within the atomic spheres, ended near or below parallel spins and wasn't followed up. The values are for the lowest of the other states. DFT often gives a metal weak moments that the real one lacks, so this one's may not be real.", "No state is clearly lower than this one, of those found from seven collinear starts. The list's distances and energies, per magnetic atom, are from rougher runs with fewer k-points, on the structure relaxed from parallel spins. With the full k-points, and relaxed only where that promised a gain, the best other state lies 4.6 meV per magnetic atom higher. One rougher run, whose opposed spins are slight within the atomic spheres, ended 0.2 meV per magnetic atom below parallel spins, and isn't counted among the other states. So parallel spins may lead by less or not at all. The atoms that count as magnetic here are half of the Hf.", "Its states at the Fermi level have no value with spin–orbit coupling, since the ground state and the further runs with it and without it don't all have the same net moment, which may or may not be the coupling's doing."]}}